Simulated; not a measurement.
{"formula": "LiCa2HgF8", "space_group": "P-1", "property": "band gap", "method": {"name": "HSE06, without phonons or spin–orbit coupling, but for the values that name the coupling", "program": "dft", "known_error": "We have no test on such magnets, and in our tests on 44 magnetic insulators of 3d metals HSE06 missed the measured gap by 0.7 eV on average."}, "notes": ["The least direct gap is taken within one spin.", "HSE06's band edges were sought on its k-mesh, at points where the ground state's bands lie at or near their edges, and where its own levels pointed to a narrower gap. So a place that symmetry doesn't fix is usually taken from those bands, and is only rough.", "That is with the moments along c, and is only an estimate, since a magnet's band edges may be other states in the two methods.", "Coordinates of k are in the reciprocal axes of the conventional cell.", "The remaining notes are on the crystal's structure and ground state.", "r²SCAN can choose the wrong magnetic order, or give one to a crystal that really has none."], "caution": "The crystal's structure or ground state is in some doubt; see the notes after the results.", "values": {"band_gap_eV": 1.83, "gap_type": "indirect", "valence_top_at": "near k = (−0.48, 0.04, 0.2)", "conduction_bottom_at": "near k = (0.16, 0.2, −0.24)", "least_direct_gap_eV": 1.93, "least_direct_gap_at": "near k = (0.32, 0.23, 0.21)", "band_gap_with_spin_orbit_eV": 1.83, "sizes_of_the_largest_moments_within_atomic_spheres_μB": {"Hg": 0.35, "F": 0.17}}, "structure": {"cell": {"a": 3.94, "b": 5.305, "c": 7.745, "alpha": 83.28, "beta": 88.68, "gamma": 83.17}, "sites": [["Li", "1a", 0, 0, 0], ["Ca", "2i", 0.4929, 0.4585, 0.7765], ["Hg", "1b", 0, 0, 0.5], ["F", "2i", 0.038, 0.2229, 0.7733], ["F", "2i", 0.0548, 0.2788, 0.2936], ["F", "2i", 0.407, 0.7556, 0.9614], ["F", "2i", 0.4503, 0.7514, 0.4813]], "relaxed_in": "r²SCAN", "starting_structure": "a calculated one from the Alexandria database"}, "ground_state": {"method": "r²SCAN", "program": "dft", "energy_above_hull_meV_per_atom": 71, "band_gap_eV": 0.66, "band_gap_with_spin_orbit_eV": 0.66, "magnetic_order": "ferromagnetic", "kind_of_order_is_decided_in_this_method": false}, "notes_on_the_results": {"notes": ["Both edges belong to the minority spin.", "Spin–orbit coupling doesn't change the gap in r²SCAN on this structure, and so is taken not to change HSE06's.", "The remaining notes are on the crystal's structure and ground state.", "The magnetic order is undecided, since the lowest states are too close to rank with confidence.", "The gap depends on the order: in r²SCAN and on the same k-points, another state, with opposed spins and no net moment, has a gap that is 0.09 eV wider."]}, "run_times": {"this_property": ["HSE06 single point with band energies (12 atoms, 64 k-points, bands at 5 k-points, spin-polarised): 20 s on 16 vCPUs (AMD EPYC)."]}}